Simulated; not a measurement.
{"formula": "LiUTiS4", "space_group": "Imma", "property": "orbital make-up of the electronic states", "method": {"name": "r²SCAN, with Löwdin's projections of the states", "program": "our DFT code", "known_error": "In our tests on 61 crystals, our DFT code and VASP agreed within 0.05 eV on a centre and 1 point on a share nine times in ten, but another choice of orbitals often changes a share by 10 to 60% of itself, and typically moves a centre by 0.1 eV, or by 0.3 for an early metal's d and 0.7 for a metal's p."}, "notes": ["Our DFT code projects the states on free atoms' orbitals, made orthogonal by Löwdin's method, and our own script averages over energy, so counts and shares are approximate.", "A shell's centre is the mean energy of the middle 80% of its filled states, over all its element's atoms, and its marks are the means around their 10% and 90% points. Its count includes its share of the bonds, so a formally empty shell has one too.", "Energies are from the Fermi level, and states are counted down to −12 eV, or −17 for U 6d, Ti 3d and S 3p. A shell may have gaps between its marks, so its centre is a mean and needn't be a level. Weight in a distant band can pull a mark far out, and the centre too.", "In reality the 5f states of U are much changed by spin–orbit coupling and by correlation, which are left out, so their figures are only a rough guide.", "Densities of states are of both spins, and are converged to about 5%, except beside narrow peaks and in dips. Those at the Fermi level are averaged over about 0.1 eV, so beside a steep edge they take in its tail.", "The rest of the states lies in shells that aren't named, such as most elements' outer s, or in no orbital, as between the atoms. Most metals' empty p shells aren't projected on, so their neighbours' counts and shares take in part of that weight.", "The d shell of U is wide enough to take in part of the neighbours' states, so its weight in the filled states and at the Fermi level can be too high.", "The remaining notes are on the crystal's structure and ground state.", "A partly filled 5f shell has several states in r²SCAN, and a calculation can end in one that is up to 0.1 eV per atom above the lowest, with another gap and another ranking of the magnetic orders.", "The ground state's moments on uranium are the spins alone, without the orbital moments that spin–orbit coupling brings. The real moments on uranium, and their order, may be quite different, or they may vanish.", "r²SCAN puts the filled 5f levels of uranium too high and the empty ones too low, which can close a gap, and then makes its magnetic order unreliable.", "Without a U, r²SCAN can turn an insulating sulfide or selenide with moments into a metal, as r²SCAN did GaV₄S₈ in our tests, though most such metals had no gap in HSE06 either.", "r²SCAN can give a metal moments that are too large, or that the real one lacks, and can choose the wrong order."], "values": {"filled_shells": {"U 6d": {"electrons_per_atom": 2.4, "centre_eV": null, "lower_mark_eV": null, "upper_mark_eV": -2.5}, "U 5f": {"electrons_per_atom": 2.9, "centre_eV": -1.08, "lower_mark_eV": -3.1, "upper_mark_eV": -0.2}, "Ti 3d": {"electrons_per_atom": 2.6, "centre_eV": -2.82, "lower_mark_eV": null, "upper_mark_eV": -0.2}, "S 3p": {"electrons_per_atom": 4.6, "centre_eV": -3.55, "lower_mark_eV": -4.9, "upper_mark_eV": -2.3}}, "states_at_the_fermi_level_per_eV_per_atom": 0.47, "mean_states_per_eV_per_atom_in_ranges_from_the_fermi_level": {"−1.5 to 0 eV": 0.29, "−0.3 to 0 eV": 0.44, "0 to 0.3 eV": 0.38, "0 to 1.5 eV": 0.87}, "shares_at_the_fermi_level_percent": {"Ti 3d": 59, "U 5f": 26, "S 3p": 7, "U 6d": 4, "the rest": 3}, "states_at_the_fermi_level_per_eV_per_atom_of_its_element": {"U 6d": 0.14, "U 5f": 0.86, "Ti 3d": 1.95, "S 3p": 0.056}}, "structure": {"cell": {"a": 7.261, "b": 8.034, "c": 10.516}, "sites": [["Li", "4e", 0, 0.25, 0.6392], ["U", "4a", 0, 0, 0], ["Ti", "4c", 0.25, 0.25, 0.25], ["S", "8h", 0, 0.0352, 0.2543], ["S", "8i", 0.2467, 0.25, 0.0119]], "relaxed_in": "r²SCAN", "starting_structure": "a calculated one from the Alexandria database"}, "ground_state": {"method": "r²SCAN", "program": "our DFT code", "energy_above_hull_meV_per_atom": 35, "magnetic_order": "ferromagnetic"}, "notes_on_the_results": {"notes": ["Part of U 6d lies far down, among the s bands, which pull its lower mark down to −13.4 eV, and can pull its centre too, which comes out at −5.59 eV, so neither is given as a value.", "Part of Ti 3d lies far down, among the s bands, which pull its lower mark down to −6.9 eV, so that isn't given as a value.", "Within 1.5 eV of the Fermi level the density of states, per eV and atom and averaged over about 0.1 eV, is highest (1.70) at +1.15 eV. Unaveraged, it is under 0.002, as in a gap or a very light band, from about −1.77 to −0.82 eV."]}, "run_times": {"this_property": ["Our DFT code, r²SCAN single point with density of states (14 atoms, 6×6×6 k-mesh, 11×11×11 k-mesh for the density of states, spin-polarised): 70 s on 16 vCPUs (Intel Xeon)."]}}